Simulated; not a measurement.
{"formula": "Ta3Cr8Si8", "space_group": "Pnma", "property": "Bader charges", "method": {"name": "r²SCAN, with Bader's analysis of the density", "program": "our DFT code", "known_error": "In our tests on over 100 crystals, our DFT code's and VASP's mean charges of an element differed by 0.01 e in the median, and by about 0.3 e at most, in perchlorates, where our DFT code's match a calculation with all the electrons."}, "notes": ["Sites are numbered by element in the order of the structure's list, and are given only where an element's atoms differ by 0.05 e or more.", "A Bader charge is not an oxidation state: in a salt it's usually smaller, and in an alloy it also counts how the atoms share the space.", "Our own script averages the atoms' charges, and gives any maximum of the density on a bond between two like atoms of a non-metal or metalloid to those atoms.", "Electrons between the atoms, as in an electride, count as an atom's unless the density has a maximum there.", "The values leave out spin–orbit coupling.", "The remaining notes are on the crystal's structure and ground state.", "r²SCAN can give a metal moments that are too large, or that the real one lacks, and can choose the wrong order."], "caution": "The crystal's structure or ground state is in some doubt; see the notes after the results.", "structure": {"cell": {"a": 13.143, "b": 4.837, "c": 15.761}, "sites": [["Ta", "4c", 0.0663, 0.25, 0.1957], ["Ta", "4c", 0.2486, 0.25, 0.4717], ["Ta", "4c", 0.3653, 0.25, 0.042], ["Cr", "4c", 0.1214, 0.25, 0.9941], ["Cr", "4c", 0.1365, 0.25, 0.6563], ["Cr", "4c", 0.3141, 0.25, 0.7474], ["Cr", "4c", 0.4553, 0.25, 0.5943], ["Cr", "8d", 0.0592, 0.0041, 0.377], ["Cr", "8d", 0.1351, 0.0068, 0.8265], ["Si", "4c", 0.0503, 0.25, 0.517], ["Si", "4c", 0.2084, 0.25, 0.307], ["Si", "4c", 0.2743, 0.25, 0.8959], ["Si", "4c", 0.4116, 0.25, 0.1992], ["Si", "4c", 0.4499, 0.25, 0.4402], ["Si", "4c", 0.4986, 0.25, 0.7473], ["Si", "8d", 0.2132, 0.4997, 0.1164]], "relaxed_in": "r²SCAN", "starting_structure": "a calculated one from the Materials Project"}, "values": {"mean_charges_e": {"Ta": 0.98, "Cr": 0.51, "Si": -0.87}, "charges_of_unlike_sites_e": {"Cr1": 0.62, "Cr2": 0.5, "Cr3": 0.52, "Cr4": 0.58, "Cr5": 0.52, "Cr6": 0.4, "Si1": -1.03, "Si2": -0.75, "Si3": -0.99, "Si4": -0.72, "Si5": -1.0, "Si6": -0.97, "Si7": -0.76}, "mean_basin_volumes_Å3": {"Ta": 13.9, "Cr": 10.8, "Si": 15.3}}, "ground_state": {"method": "r²SCAN", "program": "our DFT code", "energy_above_hull_meV_per_atom": 0, "magnetic_order": "antiferromagnetic"}, "notes_on_the_results": {"notes": ["The remaining notes are on the crystal's structure and ground state.", "In its magnetic order, a distortion shifts atoms by up to 0.02 Å, which is averaged out in the structure that is given."]}, "run_times": {"this_property": ["Our DFT code, r²SCAN single point with Bader charges (76 atoms, 108 k-points, spin-polarised): 1.9 h on 16 vCPUs (AMD EPYC)."]}}